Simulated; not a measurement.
{"formula": "Ti(CO3)2", "space_group": "P2_1/c", "property": "Seebeck coefficient against doping and temperature", "of": {"carriers": "holes"}, "method": {"name": "Boltzmann equation at a constant relaxation time, on HSE06's bands with spin–orbit coupling, as our own script fitted them to its levels and r²SCAN's", "program": "The DFT code and BoltzTraP2 26.3.1", "known_error": "In our only tests with gaps over 1 eV in r²SCAN, on three oxides and TiCoSb, whose gaps reach 2.2 eV, it fell short of all 14 measured coefficients, typically by a third. Our checks add no k-points between the lines that a note describes, so a value can occasionally be off by several times what they show, above all where many bands cross near an edge, as in a supercell."}, "notes": ["Each mass is that of one parabolic band with as many holes and the same conductivity or Seebeck coefficient.", "The values without an axis are for grains of all orientations side by side. In so low a symmetry the axes are the conductivity's principal ones, which are found anew at each doping and temperature.", "While one sign of carrier conducts, the coefficient depends on how the relaxation time changes with energy, and not on its length. The second set of values has scattering in proportion to the density of states, which in doped crystals missed measurements by more, nearly always falling short, and sometimes had the wrong sign.", "Doping only moves the Fermi level in the static crystal's bands, which is crude at 10²¹ per cm³. Phonon drag and polarons are left out, and whether the crystal can be so doped or so heated isn't calculated.", "The remaining notes are on the crystal's structure and ground state.", "The gap in r²SCAN is typically 20 to 30% too narrow, by our tests."], "caution": "Some of these results are doubtful; see the notes after them.", "values": {"net_doping_per_cm3": [1e+18, 1e+19, 1e+20, 1e+21], "seebeck_coefficient_microvolt_per_K": {"300 K": [630, 433, 254, 134], "600 K": [780, 582, 386, 206], "900 K": [830, 631, 433, 239]}, "seebeck_coefficient_with_scattering_by_density_of_states_microvolt_per_K": {"300 K": [521, 324, 137, 13], "600 K": [657, 459, 264, 95], "900 K": [736, 537, 340, 156]}, "seebeck_coefficient_by_axis_microvolt_per_K": {"best conducting": {"300 K": [634, 438, 260, 149], "600 K": [793, 595, 400, 218], "900 K": [838, 640, 442, 246]}, "second": {"300 K": [641, 445, 269, 134], "600 K": [785, 586, 390, 205], "900 K": [830, 632, 434, 239]}, "third": {"300 K": [604, 406, 218, 86], "600 K": [726, 528, 333, 155], "900 K": [790, 591, 394, 204]}}, "conductivity_over_relaxation_time_1e18_per_ohm_m_s": {"300 K": [0.012, 0.12, 1.2, 8.7], "600 K": [0.0075, 0.075, 0.74, 6.5], "900 K": [0.0055, 0.055, 0.54, 5.0]}, "conductivity_over_relaxation_time_by_axis_1e18_per_ohm_m_s": {"best conducting": {"300 K": [0.018, 0.18, 1.7, 13], "600 K": [0.012, 0.12, 1.2, 11], "900 K": [0.0091, 0.091, 0.9, 8.5]}, "second": {"300 K": [0.011, 0.11, 1.1, 9.0], "600 K": [0.0072, 0.072, 0.71, 6.4], "900 K": [0.0053, 0.053, 0.53, 4.9]}, "third": {"300 K": [0.0083, 0.082, 0.75, 4.0], "600 K": [0.0035, 0.035, 0.33, 2.5], "900 K": [0.002, 0.02, 0.2, 1.7]}}, "fermi_level_below_the_valence_band_top_eV": {"300 K": [-0.12, -0.06, 0.01, 0.09], "600 K": [-0.32, -0.21, -0.09, 0.05], "900 K": [-0.56, -0.38, -0.2, -0.02]}, "conductivity_mass_in_electron_masses": {"300 K": [2.3, 2.3, 2.4, 3.2], "600 K": [3.7, 3.8, 3.8, 4.3], "900 K": [5.2, 5.2, 5.2, 5.6]}, "seebeck_mass_in_electron_masses": {"300 K": [2.9, 2.9, 3.2, 5.2], "600 K": [4.6, 4.6, 4.7, 5.1], "900 K": [4.5, 4.5, 4.5, 4.5]}, "highest_power_factor_over_relaxation_time_1e10_W_per_m_K2_s": {"300 K": 16, "600 K": 28, "900 K": 29}, "doping_at_that_power_factor_per_cm3": {"300 K": 1e+21, "600 K": 1e+21, "900 K": 1e+21}, "seebeck_coefficient_at_that_power_factor_microvolt_per_K": {"300 K": 134, "600 K": 206, "900 K": 239}, "gap_of_these_bands_eV": 3.53}, "structure": {"cell": {"a": 4.716, "b": 8.043, "c": 6.383, "beta": 120.23}, "sites": [["Ti", "2a", 0, 0, 0], ["C", "4e", 0.3687, 0.1926, 0.7989], ["O", "4e", 0.2077, 0.0734, 0.8235], ["O", "4e", 0.2385, 0.1622, 0.2451], ["O", "4e", 0.3503, 0.6704, 0.6759]], "relaxed_in": "r²SCAN", "starting_structure": "a calculated one from the Open Quantum Materials Database"}, "ground_state": {"method": "r²SCAN", "program": "dft", "energy_above_hull_meV_per_atom": 47, "magnetic_order": "none"}, "notes_on_the_results": {"notes": ["The bands are r²SCAN's, corrected by a fit to HSE06's own levels at 42 k-points. Near the edges the fit misses a point that is left out of it by about 4 meV, on average.", "The bands have a gap of 3.53 eV, against a gap of 2.32 eV in r²SCAN with spin–orbit coupling.", "Within 0.3 eV of their top, the valence bands have maxima at the zone-boundary point k = (0.5, 0, 0) (one valley), at Γ (one valley, 0.06 eV lower), at the zone-boundary point k = (0.5, 0.5, −0.5) (one valley, 0.15 eV lower) and at a point near k = (0.24, 0, 0.32) (2 valleys, 0.20 eV lower). Here k is in the reciprocal axes of the conventional cell. Valleys with a barrier of under 15 meV between them count as one. Where two bands cross, the interpolation can make the crossing look like a valley.", "The sums count the calculated bands' states within 1.2 eV of the band edges, with BoltzTraP2's limit on the Fermi function's argument (fd._FD_XMAX) set to 60. For the second set, our script finds the mean squared velocity at each energy in bins of 0.005 meV, on up to eight randomly shifted k-meshes.", "BoltzTraP2 interpolated the bands from 525 k-points that symmetry leaves distinct, and misses further points near the edges by about 1 meV. The crystal's lattice planes lie up to 8.0 Å apart, so each k-point near a band edge was put on a line of 12 across the zone, at right angles to those planes. As a check, the sums were repeated with lines of half as many, and with a Fourier series that is smoother from one line to the next, each time with other random shifts. That changes the given tables of Seebeck coefficients and conductivities by 2% or less, with a coefficient's size taken as at least 86 μV/K and at most 500.", "The highest power factor is sought among the dopings of 10¹⁷ to 10²¹ per cm³ that give the coefficient the carriers' own sign, and leave the Fermi level within 0.5 eV of the gap. At 300, 600 and 900 K it is still rising at one of those limits."]}, "run_times": {"this_property": ["r²SCAN+SOC single point with band energies, 4 runs (18 atoms, 40 k-points): from 10 s (bands at 4 k-points) to 20 s (bands at 125 k-points) on 16 vCPUs, summing to 61 s.", "Gaussian-process model of a hybrid's correction to the bands, 3 runs: 2 s each on 4 vCPUs (AMD EPYC), summing to 6 s.", "HSE06+SOC single point with band energies, 2 runs (18 atoms, 18 k-points, light settings): 48 s (bands at 14 k-points) and 2.4 min (bands at 18 k-points) on 16 vCPUs.", "r²SCAN+SOC single point with band energies, 3 runs (18 atoms, 40 k-points, bands at 128 k-points): 64 to 82 s each on 16 vCPUs (Intel Xeon), summing to 3.6 min.", "BoltzTraP2, band interpolation and Boltzmann transport, 3 runs (18 atoms, 14 bands): from 27 s to 36 s (both of those: 525 irreducible k-points) on 4 vCPUs (AMD EPYC), summing to 92 s.", "BoltzTraP2, band interpolation and search for valleys (18 atoms, 14 bands, 147 irreducible k-points): 5 s on 4 vCPUs (AMD EPYC).", "Together these used 2.2 vCPU-hours."]}}